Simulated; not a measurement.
{"formula": "Sb2S6O21", "space_group": "P-1", "property": "surface energy and band edges", "of": {"face": "(0 1 2)", "termination": "O (out of SbSO), with SO (out of SO4) at 1.26 Å, 2 O at 1.71 Å, Sb (out of SbO) at 2.07 Å, half a plane of O at 2.15 Å, O (out of SbO) at 2.33 Å, SO at 2.47 Å, S at 2.87 Å, 3 O (out of SO4) at 3.03 Å, O at 3.22 Å, 3 O at 3.65 Å, O at 3.82 Å, S2O6 at 4.16 Å, SbS (out of SbSO) at 4.43 Å and SbSO at 5.12 Å beneath it as cut"}, "method": {"name": "r²SCAN+rVV10 on a slab, with HSE06 for the band edges that are marked so", "program": "dft", "known_error": "In our tests on ten faces, ionisation energies were on average 0.4 eV off in HSE06 and 0.8 in r²SCAN, and up to 1.1 and 1.7 too low (MgO), and seven faces' affinities 0.3 and 0.4 eV off on average, and up to 0.9 and 1.2; the surface energy is untested."}, "notes": ["The band edges are the crystal's own, and leave out the face's states in the gap.", "Layers, chains or molecules can stay where the learned potential left them, with forces under the limit, so the outer atoms' moves are unsure.", "The cut isn't flat, but goes round some atoms.", "The slab is bare and stoichiometric. A learned potential (PET-OMat) chose its cut and starting positions, from which r²SCAN+rVV10 relaxed it, with its middle held. A reconstruction may have been missed.", "The remaining notes are on the crystal's structure and ground state.", "The gap in r²SCAN+rVV10 is typically 20 to 30% too narrow, by our tests.", "With spin–orbit coupling a gap in r²SCAN+rVV10 is usually too narrow, so it needn't be nearer the real one than the gap without."], "caution": "The crystal's structure or ground state is in some doubt; see the notes after the results.", "structure": {"cell": {"a": 6.625, "b": 9.602, "c": 12.172, "alpha": 87.78, "beta": 83.79, "gamma": 83.77}, "sites": [["Sb", "2i", 0.211, 0.4079, 0.2856], ["Sb", "2i", 0.2356, 0.0819, 0.7436], ["S", "2i", 0.0878, 0.3231, 0.9243], ["S", "2i", 0.1097, 0.7005, 0.4563], ["S", "2i", 0.2863, 0.0247, 0.2078], ["S", "2i", 0.3464, 0.4357, 0.7556], ["S", "2i", 0.4301, 0.8091, 0.9096], ["S", "2i", 0.4722, 0.7721, 0.5469], ["O", "2i", 0.0026, 0.2937, 0.4357], ["O", "2i", 0.0548, 0.3405, 0.0404], ["O", "2i", 0.0667, 0.6255, 0.1454], ["O", "2i", 0.0818, 0.8239, 0.3876], ["O", "2i", 0.0891, 0.5694, 0.4009], ["O", "2i", 0.1129, 0.9655, 0.176], ["O", "2i", 0.1753, 0.1752, 0.8983], ["O", "2i", 0.2331, 0.5619, 0.7216], ["O", "2i", 0.2485, 0.1334, 0.2879], ["O", "2i", 0.272, 0.8993, 0.8556], ["O", "2i", 0.287, 0.4109, 0.8865], ["O", "2i", 0.299, 0.311, 0.7024], ["O", "2i", 0.3269, 0.8427, 0.6272], ["O", "2i", 0.3511, 0.6753, 0.4738], ["O", "2i", 0.3797, 0.7828, 0.0238], ["O", "2i", 0.3799, 0.092, 0.0929], ["O", "2i", 0.4093, 0.1442, 0.5287], ["O", "2i", 0.4009, 0.3499, 0.4057], ["O", "2i", 0.4305, 0.562, 0.2495], ["O", "2i", 0.448, 0.9139, 0.2375], ["O", "2i", 0.4889, 0.311, 0.1562]], "relaxed_in": "r²SCAN+rVV10", "starting_structure": "a measured one from the Crystallography Open Database", "slab": {"atoms": 232, "thickness_A": 20.7, "surface_cell": {"a": 6.63, "b": 22.33, "gamma": 88.0}}}, "values": {"surface_energy_J_per_m2": 0.26, "ionisation_energy_eV": 8.69, "electron_affinity_eV": 3.7, "ionisation_energy_hse06_eV": 9.39, "electron_affinity_hse06_eV": 3.42, "gap_at_face_eV": 4.03, "filled_surface_states_above_valence_top_eV": 0.51, "empty_surface_states_below_conduction_bottom_eV": 0.46, "tensile_surface_stress_averaged_over_directions_N_per_m": 0.0, "outer_atoms_move_out_from_slab_middle_A": {"O": 0.02}}, "ground_state": {"method": "r²SCAN+rVV10", "program": "dft", "energy_above_hull_meV_per_atom": 0, "magnetic_order": "none"}, "notes_on_the_results": {"notes": ["The cut breaks 1.4 Sb–O (2.42 Å) bonds per nm², besides 2.7 Sb–O (2.62 to 2.72 Å) contacts, for the two new faces together.", "The values leave out spin–orbit coupling, which takes the crystal's gap from 4.99 to 4.83 eV, and can move both band edges.", "The remaining notes are on the crystal's structure and ground state.", "The ground state's band edges weren't searched for again with spin–orbit coupling, so its gap with that may be too wide."]}, "run_times": {"this_property": ["The learned potential PET-OMat, first guess at the structure, which DFT may not use (58 atoms): 25 s on 4 vCPUs (AMD EPYC).", "The learned potential PET-OMat, screening and relaxations of candidate slabs, 5 runs: from 10 s (at most 128 atoms) to 16 min (at most 128 atoms, 8 faces) on 16 vCPUs, summing to 48 min.", "r²SCAN+rVV10 relaxation in a fixed cell, 6 runs (cell with vacuum): from 22 s (58 atoms, 6 k-points, 8 steps) to 7.5 min (232 atoms, 3 k-points, 12 steps) on 16 vCPUs, summing to 23 min.", "r²SCAN+rVV10 single point, 12 runs: from 9 s (58 atoms, 24 k-points) to 2.2 min (174 atoms, 4 k-points, cell with vacuum) on 16 vCPUs, summing to 11 min.", "r²SCAN+rVV10 single point with band energies, 5 runs: from 6 s (58 atoms, 12 k-points, bands at 1 k-point) to 5.2 min (232 atoms, 4 k-points, bands at 11 k-points, cell with vacuum) on 16 vCPUs, summing to 8.5 min.", "HSE06 single point with band energies (58 atoms, 8 k-points, bands at 4 k-points): 53 s on 32 vCPUs (AMD EPYC).", "HSE06 single point, 3 runs (cell with vacuum): from 81 s (58 atoms, 4 k-points) to 3.1 min (174 atoms, 2 k-points) on 16 vCPUs, summing to 5.8 min.", "Together these used 26 vCPU-hours.", "These runs were for 3 cuts of its faces together."]}}